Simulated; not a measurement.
{"formula": "Sc4RhCu2Zn", "space_group": "R-3m", "property": "relaxed structure and formation energy", "method": {"name": "r²SCAN", "program": "dft", "known_error": "On alloys and other crystals with few anions or none in our tests, it missed measured formation enthalpies by 0.05 eV per atom and volumes by 1.5% on average. Its competing phases and elements may have used any of our builds. Put on one zero, their energies agreed within 0.13 meV per atom in nine of ten, but about one magnetic run in fifty ended in another state."}, "notes": ["A learned potential took the relaxation's first steps, and DFT finished it. No distortion of lower symmetry was looked for, except any that an order of spins or orbitals brings, so the crystal may be unstable against one.", "The hull is built from a list of measured and predicted phases of these elements, in the same method. Most of those were relaxed by a learned potential and then loosely by DFT, which in a few left the potential's cell as it was.", "In our tests the cohesive energies of 22 transition metals missed by 0.4 eV per atom on average, and a compound carries its elements' errors in proportion.", "The states at the Fermi level are averaged over about 0.1 eV.", "A label such as Sc1 counts that element's sites, in the structure's order.", "The formation energy is relative to hcp Sc (ferromagnetic in r²SCAN, unlike the real metal; the moments lower that metal by about 40 meV per Sc atom), fcc Rh, fcc Cu and hcp Zn.", "Our list of phases has no other structure of this formula, so none was compared."], "structure": {"cell": {"a": 4.603, "c": 22.548}, "sites": [["Sc", "6c", 0, 0, 0.1218], ["Sc", "6c", 0, 0, 0.3724], ["Rh", "3a", 0, 0, 0], ["Cu", "6c", 0, 0, 0.2471], ["Zn", "3b", 0, 0, 0.5]], "relaxed_in": "r²SCAN", "before_relaxation": {"source": "a calculated one from the Alexandria database", "space_group": "R-3m", "cell": {"a": 4.63, "c": 22.768}, "sites": [["Sc", "6c", 0, 0, 0.1216], ["Sc", "6c", 0, 0, 0.3723], ["Rh", "3a", 0, 0, 0], ["Cu", "6c", 0, 0, 0.2463], ["Zn", "3b", 0, 0, 0.5]]}}, "values": {"formation_energy_eV_per_atom": -0.503, "energy_above_hull_meV_per_atom": 2, "cohesive_energy_eV_per_atom": 4.35, "band_gap_eV": 0.0, "states_at_fermi_level_per_eV_per_atom": 0.61, "unenhanced_sommerfeld_coefficient_mJ_per_K2_per_mol_of_atoms": 1.44, "density_g_per_cm3": 5.72, "volume_Å3_per_atom": 17.24, "magnetic_order": "none", "dimensions_of_bonding": 3, "is_polar": false, "nearest_neighbours_Å": {"Sc–Rh": 2.75, "Sc–Cu": 2.78, "Sc–Zn": 2.84}, "neighbours": {"Sc1": "1 Rh at 2.75 Å, 4 Cu (3 at 2.78 and 1 at 2.82 Å), 3 Zn at 2.84 Å and 6 Sc (3 at 3.25 and 3 at 3.34 Å)", "Sc2": "3 Rh at 2.80 Å, 4 Cu (1 at 2.83 and 3 at 2.86 Å), 1 Zn at 2.88 Å and 6 Sc (3 at 3.19 and 3 at 3.25 Å)", "Rh": "8 Sc (2 at 2.75 and 6 at 2.80 Å) [cube]", "Cu": "8 Sc at 2.78 to 2.86 Å and 3 Zn at 3.22 Å", "Zn": "8 Sc (6 at 2.84 and 2 at 2.88 Å) and 6 Cu at 3.22 Å"}, "shortest_distances_of_other_pairs_Å": {"Rh–Cu": 3.29}, "lowest_mixture_of_other_formulas": [{"formula": "ScCu", "space_group": "Pm-3m", "share_of_atoms": 0.5, "formation_energy_eV_per_atom": -0.27, "structure_is_from": "the Materials Project"}, {"formula": "Sc5Rh4Zn", "space_group": "P4/mmm", "share_of_atoms": 0.263, "formation_energy_eV_per_atom": -0.94, "structure_is_from": "OQMD"}, {"formula": "Sc6RhZn5", "space_group": "Cmmm", "share_of_atoms": 0.237, "formation_energy_eV_per_atom": -0.519, "structure_is_from": "Alexandria"}], "energy_above_that_mixture_meV_per_atom": 2}, "notes_on_the_results": {"notes": ["No lower state came from starting with parallel or opposed spins."]}, "run_times": {"relaxation_and_ground_state": ["The learned potential PET-MAD, first guess at the structure, which DFT may not use (8 atoms): 13 s on 4 vCPUs (Intel Xeon).", "r²SCAN single point, 11 runs: from 8 s (8 atoms, 64 k-points, spin-polarised) to 28 s (16 atoms, 128 k-points, spin-polarised, light settings) on 4 vCPUs (AMD EPYC), summing to 2.8 min.", "r²SCAN relaxation (8 atoms, 256 k-points, 5 steps): 17 s on 4 vCPUs (AMD EPYC).", "r²SCAN single point with band energies (8 atoms, 392 k-points, bands at 154 k-points): 21 s on 4 vCPUs (AMD EPYC).", "Together these used 14 vCPU-minutes."]}}